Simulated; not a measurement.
{"reaction": "[Ga(H₂O)₆]³⁺ + CHN₄⁻ ⇌ [Ga(CHN₄)(H₂O)₅]²⁺ + H₂O", "what": "Binding of CHN₄⁻, to give Ga(III) with 1 × tetrazolate, at a net charge of +2", "ligand": {"name": "tetrazolate", "as_a_neutral_molecule": "CH₂N₄", "SMILES_without_its_movable_protons,_and_with_its_donors_numbered": "c1[n-:1][n:2][n:3][n:4]1"}, "about": "An equilibrium in water at 25 °C and infinite dilution, of the sort that decides what wet etches, cleans and polishes dissolve and keep in solution. A complex here has one central atom, and is given in its lowest form found, with whatever number of bound waters that has. Ions and ligands are crossed to fill series, so many of these species would really precipitate, polymerise or react further, or form too slowly to be seen, and none of that is considered.", "series": ["Binding of CHN₄⁻, to give M(III) with 1 × tetrazolate, at a net charge of +2", "Binding of L, with a charge of −1, to give Ga(III) with 1 × L, at a net charge of +2", "Binding of CHN₄⁻, to give Ga(III) with n × tetrazolate, at a net charge of +3 − n"], "method": {"solvent": "There are two models of the water, both inside a continuum. The fuller one gives each solute 12 explicit outer waters, beyond any that are bound to its centre. The other has no outer waters. The continuum has no hydrogen bonds, and hydrates small or highly charged ions too weakly, so without outer waters a reaction that neutralises charge is often too favourable by many powers of ten.", "structures": "The learned potential OrbMol-v2, with a cheap continuum and corrections from DFT, searched the number of bound waters, the donors, the protons' places, the shape and the conformation. The lowest forms were then relaxed in B3LYP-D4 by PySCF, in C-PCM water with SMD's radii, with def2-SVP on H to F, def2-TZVP on heavier atoms (less the main groups' f functions), and diffuse functions on N, chalcogens and halogens. They were ranked by their free energy in ωB97M-V, the main method, less 8 kJ/mol for each bound water, which is our estimate of its gain from outer waters. The lowest was given outer waters, as were any close second and any likely form with one or two more bound waters, which may last only among outer ones. The lowest of those was then taken, by that method and the potential's vibrations, or by DFT's own where those were in doubt. It's used in every method. The model with no outer waters uses the form from which that cluster was begun, which needn't be its own lowest. Except under its clusters, a species is described below as it is with no outer waters.", "outer_waters": "The learned potential searched about 250 arrangements of the outer waters on that form, and B3LYP-D4 relaxed the whole of the likeliest cluster in which the solute keeps its protons and ligands. Its vibrations are from one-sided differences of DFT's forces, less the potential's estimate of their anharmonic error. A solute X has the chemical potential of X(H₂O)₁₂, less that of (H₂O)₁₂ at a twelfth of the liquid's concentration. One minimum so stands for the liquid's many arrangements. Bound waters may come off as it relaxes, which leaves more than 12 outer ones, and those further ones are subtracted at water's own chemical potential. The solute's conformation isn't searched again among the waters, so it may keep an inner hydrogen bond that they would really open. A free ligand, or an ion with only water's ligands, usually has the mean of two or three independent searches. Any CCSD(T) value with outer waters is ωB97M-V's, plus what CCSD(T) changes in the reaction without them, in which each proton is for this counted as H₃O⁺ less H₂O. There is none if a species has another form among the waters.", "free_energies": "All methods share the terms for nuclear motion: a rigid rotor with B3LYP-D4's unscaled harmonic vibrations, from differences of its forces, with Grimme's free-rotor entropy for modes under about 100 cm⁻¹. Small imaginary wavenumbers, which waters' nearly free turns often give, count as real. The terms include the spin's multiplicity and the symmetry number, which for a complex and its clusters is that of its donors on the nearest ideal polyhedron, halved if it's chiral and its ligand isn't. A linear complex has the whole molecule's, if that is larger. Other forms, conformers and orbital degeneracy aren't counted. Solutes are at 1 mol/L, and water is the pure liquid.", "energies": "Final energies are single points by PySCF, in the def2-TZVPD basis with density fitting, in SMD's continuum of water at 25 °C, with SMD18's radii for Br and I and at least 2 Å for each metal. Elements past Kr have def2's scalar-relativistic core potentials, and there is no other relativity, no spin–orbit coupling and no counterpoise correction. The second continuum is C-PCM, with 1.2 times the van der Waals radii (1.32 Å for H, and at least 2.4 Å for metals) and no surface tensions. The values in a vacuum are on the same structures. There most ions with two or more negative charges don't bind their last electrons, which only the basis holds in. CCSD(T) is a composite estimate of its basis limit in a vacuum, with ωB97M-V's solvation energy added: Hartree–Fock in quadruple zeta, MP2's correlation extrapolated from triple and quadruple zeta (both by PySCF), and Psi4's DLPNO-CCSD(T) less its local MP2 in triple zeta, with its normal cut-offs, but for a tight one on pairs and looser ones on triples. The bases are jun-cc-pV(n+d)Z for H, B to F and Al to Cl, cc-pwCVnZ for the d block, and aug-cc-pwCVnZ less its highest diffuse shell for the heavier p block, with core potentials from Cu on. The d block's outer cores and the heavier p block's d shells are correlated, and other cores are frozen. On 14 small reactions of ours, the local approximation was 0.014 eV (0.6% of their mean size) from canonical CCSD(T) on average, and at most 0.04 eV (3%), and bound every complex a little too weakly.", "water": "With outer waters, a water molecule's chemical potential is the step from (H₂O)₁₂ to (H₂O)₁₃, by the means of about 16 searches of each. Without them, it's that of one molecule in the continuum, at 55.34 mol/L.", "properties": "Charges, spins and Wiberg's bond orders are of ωB97M-V's orbitals in SMD, in intrinsic atomic orbitals that are built on the free atoms' Hartree–Fock orbitals. The frontier levels are that calculation's too, where the lowest empty one is often a diffuse state, and the dipole is about the centre of mass.", "tests": "Of 464 species that were searched again with twice the starts, 13 came out over 14 kJ/mol lower with outer waters, which is 2.5 powers of ten in a constant, and 13 as much higher. The largest fall was 25 kJ/mol. Of 925 searches of outer waters on ions that had several, 1 ended over 25 kJ/mol above their middle one, or the lower of two. Such a stray is left out, but wouldn't be noticed in a complex with a ligand, which nearly always has only one. In 189 reactions with no outer waters, ωB97M-V/def2-QZVPPD was 2.9 kJ/mol from the main method on average (4.2% of their free energies' mean size). In 189 reactions with no outer waters, ωB97M-V by Psi4 was 0.9 kJ/mol from the main method on average (1.3% of their free energies' mean size).", "runs": "The runs below include those on rival forms, whose warnings needn't apply to the forms that are used."}, "results": [{"model": "with 12 outer waters", "equation": "[Ga(H₂O)₆]³⁺ + CHN₄⁻ ⇌ [Ga(CHN₄)(H₂O)₅]²⁺ + H₂O", "known_error": "Against 553 binding constants that were measured, or follow from measured constants, ωB97M-V's values with 12 outer waters were 2.5 powers of ten off on average (50% of their mean size), with a mean error of +1.8. The other methods' average misses were: PBE0-D3(BJ) 3.3, r²SCAN-D4 2.9, CCSD(T) 2.5 (on 131). Between like-charged cases that differ only in the ion or the ligand, the 2741 changes were off by 67% of their measured mean size, and 92% of the 1754 of a power of ten or more had the right sign. Within one oxidation state, the 2708 changes were off by 67% of their measured mean size, and 92% of the 1736 of a power of ten or more had the right sign. The check of ωB97M-V, whose marks were 2 powers of ten, 50% and 85%, was missed. For the 270 with a ligand that we class, like this one, as binding by one donor, the mean error was +0.3, with a standard deviation of 1.9. For the 51 with this case's charges, the mean error was +0.3, with a standard deviation of 2.1. For the 7 with this ion, the mean error was +3.3, with a standard deviation of 3.2. Too few have this ligand to give an error for those.", "scatter": "Independent searches of one solute's outer waters scatter by about 6 kJ/mol, which here is a standard deviation of about 1.3 in the value.", "log₁₀ K of binding": {"ωB97M-V": 3.9, "PBE0-D3(BJ)": 3.8, "r²SCAN-D4": 3.4, "CCSD(T)": 4.4}, "agreement": "The 4 methods agree in sign, and span 1.0, or 26% of ωB97M-V's value. They share the structures and the model of the water, whose errors aren't in that spread."}, {"model": "with no outer waters", "equation": "[Ga(H₂O)₆]³⁺ + CHN₄⁻ ⇌ [Ga(CHN₄)(H₂O)₅]²⁺ + H₂O", "known_error": "Against 553 binding constants that were measured, or follow from measured constants, ωB97M-V's values with no outer waters were 9.3 powers of ten off on average (185% of their mean size), with a mean error of +9.3. The other methods' average misses were: PBE0-D3(BJ) 10.0, r²SCAN-D4 10.1, LC-ωPBE-D3(BJ) 10.4, CCSD(T) 9.1 (on 188). Between like-charged cases that differ only in the ion or the ligand, the 2741 changes were off by 121% of their measured mean size, and 93% of the 1754 of a power of ten or more had the right sign. Within one oxidation state, the 2708 changes were off by 120% of their measured mean size, and 93% of the 1736 of a power of ten or more had the right sign. The check of ωB97M-V, whose marks were 2 powers of ten, 50% and 85%, was missed. For the 270 with a ligand that we class, like this one, as binding by one donor, the mean error was +6.9, with a standard deviation of 5.1. For the 51 with this case's charges, the mean error was +10.5, with a standard deviation of 5.4. For the 7 with this ion, the mean error was +16.2, with a standard deviation of 8.6. Too few have this ligand to give an error for those.", "log₁₀ K of binding": {"ωB97M-V": 9.4, "PBE0-D3(BJ)": 10.3, "r²SCAN-D4": 9.6, "LC-ωPBE-D3(BJ)": 10.5, "CCSD(T)": 9.9}, "agreement": "The 5 methods agree in sign, and span 1.1, or 12% of ωB97M-V's value. They share the structures and the model of the water, whose errors aren't in that spread.", "in_another_continuum": {"ωB97M-V in C-PCM": 14.5}}], "free_energy's_parts_kJ_per_mol": {"ωB97M-V energy in a vacuum": -1218.3, "ωB97M-V SMD solvation": 1148.8, "B3LYP-D4 nuclear motion, with spin and symmetry": 15.8, "total with no outer waters": -53.7, "ωB97M-V change to the model with outer waters": 31.4, "total with 12 outer waters": -22.3}, "species": [{"species": "[Ga(H₂O)₆]³⁺", "spin": "singlet", "coordination_number": 6, "shape": "octahedral", "bonds_to_the_centre": [{"donor": "H₂O", "B3LYP-D4_lengths_Å": [1.991, 1.992, 1.993, 1.997, 1.997, 1.997], "ωB97M-V_bond_orders": [0.4, 0.4, 0.4, 0.41, 0.41, 0.41]}], "ωB97M-V_charges_e": {"Ga": 1.45, "H₂O, on average": 0.26}, "most_positive_proton": {"on": "O", "ωB97M-V_charge_e": 0.459, "B3LYP-D4_bond_length_Å": 0.974}, "ωB97M-V_levels_eV": {"highest filled": -13.334, "lowest empty": 0.024}, "ωB97M-V_dipole_D": 5.44, "ωB97M-V_SMD_solvation_energy_kJ_per_mol": -2002.0, "CCSD_T1_diagnostic": 0.0099, "B3LYP-D4_zero_point_energy_kJ_per_mol": 399.4, "symmetry_number": 24, "searched": {"relaxations by the learned potential": 264, "constitutions ranked by DFT": 7, "forms that DFT began to relax": 4}, "its_clusters_with_outer_waters": [{"hydrogen_bonds_given_to_the_outer_waters": 12, "hydrogen_bonds_taken_from_them": 1, "ωB97M-V_charge_on_them_e": 1.03, "B3LYP-D4_bonds_to_the_centre_Å": {"H₂O": [1.981, 1.985, 1.989, 1.994, 2.031, 2.034]}, "ωB97M-V_chemical_potential_less_that_with_no_outer_waters_kJ_per_mol": -91.6}, {"hydrogen_bonds_given_to_the_outer_waters": 12, "hydrogen_bonds_taken_from_them": 2, "ωB97M-V_charge_on_them_e": 1.04, "B3LYP-D4_bonds_to_the_centre_Å": {"H₂O": [1.981, 1.982, 1.991, 1.997, 2.013, 2.026]}, "ωB97M-V_chemical_potential_less_that_with_no_outer_waters_kJ_per_mol": -92.7}, {"hydrogen_bonds_given_to_the_outer_waters": 12, "hydrogen_bonds_taken_from_them": 1, "ωB97M-V_charge_on_them_e": 1.04, "B3LYP-D4_bonds_to_the_centre_Å": {"H₂O": [1.988, 1.988, 1.991, 1.993, 2.008, 2.031]}, "ωB97M-V_chemical_potential_less_that_with_no_outer_waters_kJ_per_mol": -103.5}]}, {"species": "CHN₄⁻", "spin": "singlet", "ωB97M-V_most_negative_donor's_charge_e": -0.4, "ωB97M-V_levels_eV": {"highest filled": -9.619, "lowest empty": 1.725}, "ωB97M-V_dipole_D": 3.41, "ωB97M-V_SMD_solvation_energy_kJ_per_mol": -262.4, "CCSD_T1_diagnostic": 0.0133, "B3LYP-D4_zero_point_energy_kJ_per_mol": 88.4, "symmetry_number": 2, "searched": {"relaxations by the learned potential": 176, "constitutions ranked by DFT": 1, "forms that DFT began to relax": 1}, "its_clusters_with_outer_waters": [{"hydrogen_bonds_given_to_the_outer_waters": 0, "hydrogen_bonds_taken_from_them": 5, "ωB97M-V_charge_on_them_e": -0.38, "ωB97M-V_chemical_potential_less_that_with_no_outer_waters_kJ_per_mol": 1.8}, {"hydrogen_bonds_given_to_the_outer_waters": 0, "hydrogen_bonds_taken_from_them": 4, "ωB97M-V_charge_on_them_e": -0.37, "ωB97M-V_chemical_potential_less_that_with_no_outer_waters_kJ_per_mol": 0.1}, {"hydrogen_bonds_given_to_the_outer_waters": 0, "hydrogen_bonds_taken_from_them": 5, "ωB97M-V_charge_on_them_e": -0.38, "ωB97M-V_chemical_potential_less_that_with_no_outer_waters_kJ_per_mol": 2.8}]}, {"species": "[Ga(CHN₄)(H₂O)₅]²⁺", "spin": "singlet", "coordination_number": 6, "shape": "octahedral", "opposite_each_other": ["H₂O and H₂O", "H₂O and H₂O", "H₂O and ring N (like atom 1) of CHN₄"], "bonds_to_the_centre": [{"donor": "ring N (like atom 1) of CHN₄", "B3LYP-D4_lengths_Å": [1.983], "ωB97M-V_bond_orders": [0.51]}, {"donor": "H₂O", "B3LYP-D4_lengths_Å": [2.006, 2.012, 2.022, 2.023, 2.025], "ωB97M-V_bond_orders": [0.39, 0.39, 0.38, 0.39, 0.39]}], "ωB97M-V_charges_e": {"Ga": 1.38, "CHN₄": -0.58, "H₂O, on average": 0.24}, "most_positive_proton": {"on": "O", "ωB97M-V_charge_e": 0.457, "B3LYP-D4_bond_length_Å": 0.974}, "ωB97M-V_levels_eV": {"highest filled": -10.876, "lowest empty": 0.224}, "ωB97M-V_dipole_D": 23.84, "ωB97M-V_SMD_solvation_energy_kJ_per_mol": -1084.8, "CCSD_T1_diagnostic": 0.0121, "B3LYP-D4_zero_point_energy_kJ_per_mol": 429.7, "symmetry_number": 4, "searched": {"relaxations by the learned potential": 220, "constitutions ranked by DFT": 29, "forms that DFT began to relax": 9}, "other_forms": [{"form": "[Ga(CH₂N₄)(OH)(H₂O)₄]²⁺", "spin": "singlet", "shape": "octahedral", "donors": {"ring N (like atom 1) of CH₂N₄": 1, "H₂O": 4, "OH": 1}, "the_ligands'_movable_protons_are_on": {"ring N (like atom 1)": 1}, "free_energy_above_it_with_no_outer_waters_kJ_per_mol": {"ωB97M-V": -0.6, "PBE0-D3(BJ)": 0.4, "r²SCAN-D4": -1.0, "LC-ωPBE-D3(BJ)": -3.3}}], "B3LYP-D4_harmonic_wavenumbers_cm⁻¹": "45 57 92 96 120 128 140 148 155 167 182 200 210 216 220 256 267 313 334 372 400 410 421 469 475 482 501 640 662 715 733 739 745 766 823 909 1022 1072 1129 1149 1191 1316 1389 1485 1585 1587 1590 1596 1604 3291 3482 3710 3713 3714 3718 3754 3780 3784 3786 3791", "B3LYP-D4_atoms_Å": "Ga 0.000 0.000 0.000; C -1.369 -2.479 -1.198; N -0.340 -1.625 -1.084; N 0.619 -2.069 -1.917; N 0.184 -3.138 -2.502; N -1.061 -3.426 -2.076; H -2.304 -2.393 -0.649; O 0.735 -1.092 1.535; O -1.780 -0.077 0.922; O 1.831 0.124 -0.850; O 0.472 1.625 1.088; O -0.862 1.214 -1.373; H 1.173 -1.934 1.315; H 1.319 -0.628 2.161; H -2.420 0.629 0.720; H -1.779 -0.198 1.888; H 2.020 0.946 -1.337; H 1.900 -0.616 -1.500; H 1.185 2.198 0.753; H -0.267 2.210 1.337; H -0.800 0.939 -2.305; H -0.610 2.155 -1.343", "forms_compared_with_outer_waters": {"about": "Each is from its own search, and as DFT left it. Their free energies are by ωB97M-V and the learned potential's vibrations, and are unsure by about 10 kJ/mol. ", "forms": [{"form": "[Ga(CHN₄)(H₂O)₅]²⁺", "spin": "singlet", "shape": "octahedral", "donors": {"ring N (like atom 1) of CHN₄": 1, "H₂O": 5}, "free_energy_kJ_per_mol": 0}, {"form": "[Ga(CH₂N₄)(OH)(H₂O)₄]²⁺", "spin": "singlet", "shape": "octahedral", "donors": {"ring N (like atom 1) of CH₂N₄": 1, "H₂O": 4, "OH": 1}, "the_ligands'_movable_protons_are_on": {"ring N (like atom 1)": 1}, "free_energy_kJ_per_mol": 28}]}, "its_clusters_with_outer_waters": [{"hydrogen_bonds_given_to_the_outer_waters": 10, "hydrogen_bonds_taken_from_them": 2, "ωB97M-V_charge_on_them_e": 0.79, "B3LYP-D4_bonds_to_the_centre_Å": {"ring N (like atom 1) of CHN₄": [2.033], "H₂O": [1.996, 1.997, 2.004, 2.006, 2.042]}, "ωB97M-V_chemical_potential_less_that_with_no_outer_waters_kJ_per_mol": -71.9}], "the_first_cluster's_B3LYP-D4_atoms_Å": "Ga 0.000 0.000 0.000; C -0.297 -2.974 -0.574; N -0.092 -1.738 -1.051; N 0.091 -1.878 -2.372; N 0.000 -3.138 -2.673; N -0.242 -3.857 -1.566; H -0.479 -3.205 0.472; O 1.001 -0.966 1.431; O -1.674 -0.511 0.977; O 1.724 0.566 -0.855; O 0.048 1.678 1.083; O -1.079 1.010 -1.408; H 1.825 -1.463 1.147; H 1.192 -0.472 2.275; H -2.522 -0.225 0.542; H -1.676 -0.224 1.937; H 1.728 1.415 -1.374; H 2.255 -0.106 -1.359; H 0.950 1.995 1.380; H -0.434 2.443 0.674; H -0.717 0.945 -2.344; H -1.182 1.974 -1.192; O -1.464 0.134 3.553; H -0.508 0.335 3.670; H -1.926 0.947 3.810; O 1.324 0.479 3.663; H 1.868 0.156 4.397; H 1.773 1.280 3.310; O -0.109 0.475 -3.804; H 0.759 0.866 -3.990; H 0.086 -0.431 -3.449; O 0.767 7.455 -2.039; H 1.637 7.836 -2.238; H 0.314 7.424 -2.897; O 2.145 5.146 1.717; H 1.540 5.566 2.347; H 1.675 5.177 0.845; O 0.892 5.056 -0.712; H 0.867 5.894 -1.234; H 1.341 4.386 -1.274; O 2.354 2.493 2.080; H 3.140 2.213 1.587; H 2.323 3.488 2.007; O -1.246 3.491 -0.389; H -2.068 3.930 -0.124; H -0.562 4.199 -0.538; O 1.846 2.900 -2.198; H 1.259 2.898 -2.972; H 2.739 3.000 -2.566; O 3.169 -1.344 -2.054; H 2.690 -1.808 -2.761; H 4.033 -1.113 -2.431; O -3.705 0.216 -0.600; H -4.262 0.966 -0.340; H -3.009 0.600 -1.168; O 3.043 -2.373 0.535; H 3.896 -2.229 0.970; H 3.172 -2.077 -0.395"}], "run_times": ["a search by a learned potential (OrbMol-v2, with a cheap continuum), with single points by B3LYP-D4 in C-PCM water in PySCF, 3 runs (3 to 22 atoms): 18 to 231 s each on 8 vCPUs (AMD EPYC).", "relaxation of the likeliest forms by B3LYP-D4 in C-PCM water, in PySCF, 2 runs (19 to 22 atoms): 287 to 939 s each on 8 vCPUs (AMD EPYC).", "a search by a learned potential (OrbMol-v2, with a cheap continuum), with single points and forces by B3LYP-D4 in C-PCM water in PySCF (22 atoms): 124 s on 8 vCPUs (Intel Xeon).", "relaxation of the likeliest forms by B3LYP-D4 in C-PCM water, in PySCF, 2 runs (3 to 6 atoms): 17 to 32 s each on 4 vCPUs (AMD EPYC, Intel Xeon).", "vibrations by B3LYP-D4 in C-PCM water, in PySCF, 2 runs (3 to 6 atoms): 5 to 28 s each on 4 vCPUs (AMD EPYC).", "def2-TZVPD single points in PySCF, in four functionals in SMD water, and in ωB97M-V also in C-PCM and a vacuum, 9 runs (3 to 22 atoms): 11 to 819 s each on 4 vCPUs (AMD EPYC, Intel Xeon).", "vibrations by B3LYP-D4 in C-PCM water, in PySCF, 3 runs (19 to 22 atoms): 291 to 523 s each on 16 vCPUs (AMD EPYC, Intel Xeon).", "a search of outer waters by a learned potential (OrbMol-v2, with a cheap continuum), 8 runs (42 to 58 atoms): 485 to 1,192 s each on 32 vCPUs (AMD EPYC, Intel Xeon).", "relaxation with outer waters by B3LYP-D4 in C-PCM water, in PySCF, 8 runs (42 to 58 atoms): 476 to 1,074 s each on 16 vCPUs (AMD EPYC, Intel Xeon).", "vibrations with outer waters by B3LYP-D4 in C-PCM water, in PySCF, 12 runs (42 to 58 atoms): 1,295 to 2,632 s each on 32 vCPUs (AMD EPYC, Intel Xeon).", "def2-TZVPD single points in PySCF, in three functionals in SMD water, 6 runs (42 to 55 atoms): 478 to 1,044 s each on 16 vCPUs (AMD EPYC, Intel Xeon).", "a search by a learned potential (OrbMol-v2, with a cheap continuum), with single points and forces by B3LYP-D4 in C-PCM water in PySCF (22 atoms): 509 s on 16 vCPUs (AMD EPYC).", "def2-TZVPD single points in PySCF, in three functionals in SMD water, 2 runs (58 atoms): 735 to 933 s each on 32 vCPUs (AMD EPYC)."]}